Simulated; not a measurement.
{"formula": "Mg15In", "space_group": "P-6m2", "property": "Bader charges", "method": {"name": "r²SCAN, with Bader's analysis of the density", "program": "our DFT code", "known_error": "In our tests on over 100 crystals, our DFT code's and VASP's mean charges of an element differed by 0.01 e in the median, and by about 0.3 e at most, in perchlorates, where our DFT code's match a calculation with all the electrons."}, "notes": ["A Bader charge is not an oxidation state: in a salt it's usually smaller, and in an alloy it also counts how the atoms share the space.", "Our own script averages the atoms' charges, and gives any maximum of the density on a bond between two like atoms of a non-metal or metalloid to those atoms.", "Electrons between the atoms, as in an electride, count as an atom's unless the density has a maximum there."], "caution": "Some of these results are doubtful; see the notes after them.", "values": {"mean_charges_e": {"Mg": null, "In": -2.94}, "mean_basin_volumes_Å3": {"Mg": 16.0, "In": 52.6}, "electrons_outside_the_atoms_per_formula_unit": null}, "structure": {"cell": {"a": 6.36, "c": 10.282}, "sites": [["Mg", "1a", 0, 0, 0], ["Mg", "2h", "1/3", "2/3", 0.2484], ["Mg", "3j", 0.5005, 0.4995, 0], ["Mg", "3k", 0.4989, 0.5011, 0.5], ["Mg", "6n", 0.8329, 0.1671, 0.2506], ["In", "1b", 0, 0, 0.5]], "relaxed_in": "r²SCAN", "starting_structure": "a calculated one, made by putting other elements into a structure from the Materials Project or the Crystallography Open Database and relaxing it with the learned potential PET-OMat"}, "ground_state": {"method": "r²SCAN", "program": "our DFT code", "energy_above_hull_meV_per_atom": 3, "magnetic_order": "none"}, "notes_on_the_results": {"notes": ["The density has maxima away from the nuclei, whose 6.78 electrons per formula unit belong to no atom.", "Some are so faint that a small change of the density could remove them. Mg has +0.65 e with them and about +0.20 without, so its charge is not settled.", "The basins leave out 19% of the cell, where the density is under 0.001 electrons per bohr³ or belongs to no atom."]}, "run_times": {"this_property": ["Our DFT code, r²SCAN single point with Bader charges (16 atoms, 847 k-points): 26 s on 16 vCPUs (AMD EPYC)."]}}